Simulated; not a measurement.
{"formula": "La8PdAs3Te4", "space_group": "R-3m", "property": "orbital make-up of the electronic states", "method": {"name": "r²SCAN+rVV10, with Löwdin's projections of the states", "program": "our DFT code", "known_error": "In our tests on 61 crystals, our DFT code and VASP agreed within 0.05 eV on a centre and 1 point on a share nine times in ten, but another choice of orbitals often changes a share by 10 to 60% of itself, and typically moves a centre by 0.1 eV, or by 0.3 for an early metal's d and 0.7 for a metal's p."}, "notes": ["Our DFT code projects the states on free atoms' orbitals, made orthogonal by Löwdin's method, and our own script averages over energy, so counts and shares are approximate.", "A shell's centre is the mean energy of the middle 80% of its filled states, over all its element's atoms, and its marks are the means around their 10% and 90% points. Its count includes its share of the bonds, so a formally empty shell has one too.", "Energies are from the Fermi level, and states are counted down to −12 eV, or −17 for La 5d, As 4s, As 4p, Te 5s and Te 5p. A shell may have gaps between its marks, so its centre is a mean and needn't be a level. Weight in a distant band can pull a mark far out, and the centre too.", "Densities of states are of both spins, and are converged to about 5%, except beside narrow peaks and in dips. Those at the Fermi level are averaged over about 0.1 eV, so beside a steep edge they take in its tail.", "The rest of the states lies in shells that aren't named, such as most elements' outer s, or in no orbital, as between the atoms. Most metals' empty p shells aren't projected on, so their neighbours' counts and shares take in part of that weight.", "The d shell of La is wide enough to take in part of the neighbours' states, so its weight in the filled states and at the Fermi level can be too high.", "The f shell of La is empty in the free atom, so its count is mixed in from other states, and its weight in the filled states and at the Fermi level depends much on the projection.", "These states are calculated without spin–orbit coupling, which would split Te 5p."], "caution": "The crystal's structure or ground state is in some doubt; see the notes after the results.", "values": {"filled_shells": {"La 5d": {"electrons_per_atom": 2.0, "centre_eV": null, "lower_mark_eV": null, "upper_mark_eV": -0.2}, "La 4f": {"electrons_per_atom": 0.2, "centre_eV": -2.27, "lower_mark_eV": -4.7, "upper_mark_eV": -0.2}, "Pd 4d": {"electrons_per_atom": 9.2, "centre_eV": -3.41, "lower_mark_eV": -3.7, "upper_mark_eV": -3.0}, "As 4s": {"electrons_per_atom": 1.5, "centre_eV": -10.51, "lower_mark_eV": -10.6, "upper_mark_eV": -10.4}, "As 4p": {"electrons_per_atom": 3.8, "centre_eV": -2.52, "lower_mark_eV": -3.5, "upper_mark_eV": -2.1}, "Te 5s": {"electrons_per_atom": 1.6, "centre_eV": -11.86, "lower_mark_eV": -12.0, "upper_mark_eV": -11.6}, "Te 5p": {"electrons_per_atom": 4.4, "centre_eV": -3.58, "lower_mark_eV": -4.4, "upper_mark_eV": -2.4}}, "states_at_the_fermi_level_per_eV_per_atom": 0.48, "mean_states_per_eV_per_atom_in_ranges_from_the_fermi_level": {"−1.5 to 0 eV": 0.21, "−0.3 to 0 eV": 0.55, "0 to 0.3 eV": 0.49, "0 to 1.5 eV": 0.85}, "shares_at_the_fermi_level_percent": {"La 5d": 76, "La 4f": 8, "Te 5p": 3, "As 4p": 3, "Pd 4d": 1, "the rest": 9}, "states_at_the_fermi_level_per_eV_per_atom_of_its_element": {"La 5d": 0.74, "La 4f": 0.077, "Pd 4d": 0.078, "As 4s": 0.002, "As 4p": 0.065, "Te 5s": 0.004, "Te 5p": 0.055}}, "structure": {"cell": {"a": 8.87, "c": 22.16}, "sites": [["La", "6c", 0, 0, 0.2585], ["La", "18h", 0.1677, 0.8323, 0.5922], ["Pd", "3a", 0, 0, 0], ["As", "9e", 0.5, 0, 0], ["Te", "3b", 0, 0, 0.5], ["Te", "9d", 0.5, 0, 0.5]], "relaxed_in": "r²SCAN+rVV10", "starting_structure": "a calculated one from the Alexandria database"}, "ground_state": {"method": "r²SCAN+rVV10", "program": "our DFT code", "energy_above_hull_meV_per_atom": 40, "magnetic_order": "ferromagnetic", "kind_of_order_is_decided_in_this_method": false}, "notes_on_the_results": {"notes": ["Part of La 5d lies far down, among the s bands, which pull its lower mark down to −7.6 eV, and can pull its centre too, which comes out at −2.66 eV, so neither is given as a value.", "Within 1.5 eV of the Fermi level the density of states, per eV and atom and averaged over about 0.1 eV, is highest (2.12) at the upper end of that range. Unaveraged, it is under 0.002, as in a gap or a very light band, from about −1.48 to −0.78 eV.", "The remaining notes are on the crystal's structure and ground state.", "The magnetic order is undecided, since the lowest states are too close to rank with confidence. DFT often gives a metal weak moments that the real one lacks, so this one's may not be real."]}, "run_times": {"this_property": ["Our DFT code, r²SCAN+rVV10 single point with density of states (16 atoms, 5×5×5 k-mesh, 9×9×9 k-mesh for the density of states, spin-polarised): 65 s on 16 vCPUs (AMD EPYC)."]}}